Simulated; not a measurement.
{"formula": "K5NaO3", "space_group": "C2/m", "property": "spin–orbit splittings at the band edges", "method": {"name": "r²SCAN with spin–orbit coupling", "program": "dft", "known_error": "In our tests on 11 semiconductors with no atom heavier than tellurium, r²SCAN's split-off energies were typically 5% under the measured ones (in Carrier and Wei, arXiv:cond-mat/0403409), while its gaps are usually too narrow, and its spin splittings have had only one test against measurement (Sakano et al., arXiv:1205.3005)."}, "notes": ["The bands, and so the gap, were made self-consistent with spin–orbit coupling, with no atom moved.", "The crystal has an inversion, which with time reversal keeps every level twofold, so no band's spins are split.", "Coordinates of k are in the reciprocal axes of the conventional cell."], "values": {"r²SCAN_gap_without_the_coupling_eV": 1.07, "r²SCAN_gap_with_the_coupling_eV": 1.07, "valence_top_at": "near k = (0.25, 0.5, 0.25)", "conduction_bottom_at": "Γ", "valence_spin_splitting_meV": 0, "valence_spin_splitting_coefficient_α_eV_Å": 0, "conduction_spin_splitting_meV": 0, "conduction_spin_splitting_coefficient_α_eV_Å": 0}, "structure": {"cell": {"a": 11.659, "b": 8.61, "c": 8.834, "beta": 107.68}, "sites": [["K", "4g", 0, 0.3026, 0], ["K", "4i", 0.2283, 0, 0.0558], ["K", "4i", 0.46, 0, 0.6458], ["K", "8j", 0.1892, 0.1792, 0.6347], ["Na", "4i", 0.0822, 0, 0.2889], ["O", "2a", 0, 0, 0], ["O", "2c", 0, 0, 0.5], ["O", "4i", 0.296, 0, 0.3756], ["O", "4i", 0.3399, 0, 0.8435]], "relaxed_in": "r²SCAN", "starting_structure": "a calculated one from the Alexandria database"}, "ground_state": {"method": "r²SCAN", "program": "dft", "energy_above_hull_meV_per_atom": 88, "magnetic_order": "none"}, "notes_on_the_results": {"notes": ["Without the coupling, neither edge is a threefold level that lies clear of the other bands, so no split-off energy is given.", "The remaining notes are on the crystal's structure and ground state.", "At its size, the gap in r²SCAN is typically 20 to 40% too narrow, by our tests, and can be under half the real one."]}, "run_times": {"this_property": ["r²SCAN+SOC single point with band energies (18 atoms, 24 k-points, with a search for the band edges over many further k-points): 26 s on 16 vCPUs (Intel Xeon)."]}}